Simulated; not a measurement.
{"material": "amorphous SiO₂/largely crystalline HfO₂ with an oxide layer of 75% Pb and 25% Sc", "family": "dipole layers between amorphous silica and largely crystalline hafnia", "design": {"dopant": "Sc", "codopant": "Pb", "share": 75}, "added_cations_1e14_per_cm2": {"Pb": 5.44, "Sc": 1.81}, "method": "Learned potentials made this structure. NEP89 quenched the two films, and PET-MAD relaxed them, and then, with every mass set to 25 u, melted the middle of the stack at 5000 K, held it at 3200 K for 4.5 ps, cooled it to 1400 K in 9 ps and then to 100 K, and relaxed it. r²SCAN at 500 eV (PAW, Γ point, dipole correction) then relaxed it for up to 12 steps, towards 0.12 eV/Å. Atoms tagged 0 stayed where the potentials put them, and those tagged 2 moved as one body. The undoped stacks' and crystalline oxides' values were calculated beforehand in the DFT code, with the same PAW files. A threshold shift is the vacuum step of a blank, which is the same stack with a layer of HfO₂, less this stack's.", "check_against_measurements": "This method missed its check: for six elements, differences between mean shifts were 0.32 V off, where 0.25 was allowed and predicting no change gives 0.44. That supports a large change's direction, and not its size. The other quantities are unchecked. No measured shift was compared for Pb. Measured with Sc alone, in other stacks: −0.05 V for a whole film of its oxide, with fixed charge taken out (Adachi et al., ECS Transactions 11(4), 157, 2007).", "limits": "There is no silicon channel, gate metal or fixed charge, and the layer was put at the interface by hand. The potentials have no explicit long-range electrostatics. PET-MAD's energies favour large dipoles more than r²SCAN's do, so it probably exaggerates differences between layers. The slab's free faces can set its gap. The melt's height is fixed by an assumed volume for each oxide, which the added thickness mostly repeats.", "note": "This is one small glass. Its step scatters from glass to glass by 0.6 to 1.2 V, depending on the layer, so only the mean of many is a prediction. A state's shares are as the DFT code divides it among the atoms, and another division would give other shares.", "zero_of_the_shifts": "The blank only adds HfO₂ to HfO₂, which should shift nothing, yet its vacuum step lies 0.26 ± 0.05 V from that of the stack with no layer, for an unknown cause. So the zero of these shifts is unsure by about that much, and those from the blank were mostly more negative than the measured ones.", "threshold_shift_of_all_cells_V": {"mean": -0.781, "standard_error": 0.069, "cells": 127, "mean_from_the_stack_with_no_layer": -0.507}, "r2SCAN": {"vacuum_step_hafnia_less_silica_eV": -0.496, "slab_gap_eV": 2.956, "highest_filled_state_shares": {"Si": 0.0, "O": 0.95, "Hf": 0.04, "Pb": 0.0, "Sc": 0.0}, "lowest_empty_state_shares": {"Si": 0.03, "O": 0.35, "Hf": 0.01, "Pb": 0.61, "Sc": 0.0}, "threshold_shift_V": -1.906, "largest_force_left_eV_per_angstrom": 0.064, "dopants": {"Pb": {"effective_coordination_number": 3.58, "oxygen_bond_angstrom": 2.39, "share_of_its_oxygens_on_Si": 0.5, "share_of_its_oxygens_on_Hf": 0.6}, "Sc": {"effective_coordination_number": 5.23, "oxygen_bond_angstrom": 2.133, "share_of_its_oxygens_on_Si": 0.33, "share_of_its_oxygens_on_Hf": 0.92}}, "Si_O_Si_bridges": 42, "oxygens_on_one_Si": 13, "O_O_bonds": 0}, "structure_from_the_learned_potentials": {"cell_angstrom": [10.5, 10.5, 29.0], "elements": "Si O O O O O Si Si Si O O Si O O O O Si O Si O O Si Si O O O Si O O Si O O Si Si O Si O Si O O Si Si Si O O O O O Si O O O O O O O O O Si O O O Si O Si O Si O O O Si O Hf Hf Hf O O O O O O O O O O O O Hf Hf Hf O O Hf Hf Hf O Hf Hf O Hf Hf O O O O O Hf O O O Hf Hf O Hf O O O Hf O Hf O O O O O O O O Hf O O O O O O Hf Hf Hf O Hf O O O O O Pb O Sc O Pb O Pb Pb O O O O Pb Pb O Sc", "tags": "11100010111010010101100000010100011110001100100101010010101101101001010122221122211221111112112221212121112211112111221221111222221221212221112211111111111111111", "positions_angstrom": [[9.786, 5.819, 11.017], [9.112, 5.12, 9.71], [4.49, 0.332, 10.028], [1.648, 9.165, 5.502], [3.771, 7.743, 5.124], [7.476, 1.032, 5.764], [0.959, 4.89, 16.553], [8.667, 5.42, 8.178], [5.234, 5.345, 11.473], [0.664, 1.693, 12.628], [6.074, 4.255, 10.533], [5.131, 8.196, 5.911], [0.079, 9.714, 12.468], [7.151, 5.95, 8.058], [3.136, 3.356, 7.067], [5.739, 6.873, 11.128], [9.757, 3.975, 6.155], [5.943, 0.431, 12.707], [4.71, 3.02, 7.039], [4.887, 2.26, 11.445], [2.043, 4.227, 9.277], [0.182, 9.459, 6.118], [2.316, 7.725, 5.82], [6.136, 0.165, 7.787], [9.752, 8.157, 5.78], [8.655, 4.036, 7.344], [6.038, 0.501, 6.227], [3.096, 0.762, 12.446], [9.465, 2.635, 5.35], [2.248, 4.532, 10.854], [4.958, 1.707, 6.101], [1.26, 6.576, 5.401], [10.224, 6.617, 5.965], [4.548, 0.478, 11.738], [10.342, 4.596, 15.413], [5.66, 2.721, 10.092], [5.497, 5.071, 13.032], [5.891, 5.716, 7.069], [1.317, 1.88, 8.368], [0.708, 3.971, 6.872], [5.965, 0.139, 9.361], [2.246, 2.093, 12.916], [0.189, 0.71, 8.527], [9.818, 6.382, 7.537], [0.693, 9.862, 15.077], [0.458, 9.828, 7.693], [9.933, 0.17, 5.402], [6.786, 1.482, 9.941], [9.016, 1.282, 6.118], [8.683, 0.872, 12.017], [6.062, 6.858, 5.895], [0.056, 0.482, 10.146], [9.345, 1.273, 7.739], [4.539, 5.926, 7.96], [3.742, 7.826, 9.757], [2.402, 7.455, 7.43], [9.838, 7.417, 10.855], [9.585, 5.311, 5.227], [10.249, 0.677, 11.763], [2.751, 2.526, 14.386], [4.741, 8.423, 7.481], [4.48, 9.18, 11.878], [10.293, 9.112, 14.012], [5.104, 2.772, 8.583], [5.034, 8.273, 10.676], [5.697, 9.625, 5.404], [1.774, 3.389, 7.938], [0.944, 5.455, 11.206], [5.662, 4.224, 6.469], [2.36, 3.28, 11.812], [3.788, 7.325, 8.237], [6.279, 9.112, 9.922], [4.272, 4.491, 23.436], [7.772, 9.744, 23.455], [6.021, 1.827, 22.34], [7.772, 0.712, 22.062], [3.642, 5.347, 11.062], [7.314, 1.381, 18.232], [6.023, 8.449, 23.824], [4.273, 3.238, 21.852], [7.775, 8.493, 21.869], [4.412, 4.439, 18.818], [0.102, 5.607, 17.753], [6.019, 5.638, 23.869], [6.018, 0.392, 23.876], [4.496, 1.633, 16.997], [5.983, 2.036, 20.204], [0.799, 6.648, 19.401], [4.299, 8.476, 19.753], [7.823, 8.307, 16.02], [5.833, 6.964, 20.16], [4.272, 0.711, 22.054], [9.216, 5.926, 14.308], [0.648, 2.645, 18.968], [4.271, 9.745, 23.452], [0.771, 0.712, 22.055], [0.771, 4.492, 23.442], [7.874, 2.83, 19.51], [4.274, 8.491, 21.868], [5.928, 5.786, 14.868], [7.77, 4.491, 23.44], [7.735, 4.783, 15.243], [2.522, 0.395, 23.872], [9.23, 9.52, 17.102], [2.675, 7.049, 20.252], [9.377, 3.291, 18.054], [2.523, 7.081, 22.349], [9.518, 3.199, 23.815], [0.819, 0.929, 18.008], [2.518, 2.362, 20.067], [3.204, 4.196, 20.256], [3.24, 7.437, 16.415], [9.525, 8.451, 23.825], [5.284, 0.831, 18.738], [9.583, 1.987, 20.214], [2.848, 9.361, 16.376], [7.772, 5.966, 22.056], [9.521, 1.83, 22.344], [6.084, 9.534, 19.32], [9.523, 7.082, 22.35], [2.523, 5.64, 23.87], [4.854, 4.672, 16.106], [9.583, 7.17, 20.166], [7.357, 4.658, 18.768], [1.323, 8.018, 18.016], [2.523, 3.2, 23.807], [0.767, 3.239, 21.858], [9.523, 0.394, 23.876], [2.522, 1.828, 22.338], [7.771, 3.239, 21.855], [1.689, 3.534, 17.145], [9.521, 5.64, 23.87], [0.773, 5.964, 22.056], [4.675, 7.388, 15.107], [0.772, 8.49, 21.868], [5.767, 5.871, 18.504], [0.772, 9.746, 23.451], [6.022, 7.082, 22.348], [6.02, 3.197, 23.809], [0.862, 9.715, 17.08], [3.667, 10.226, 19.209], [6.571, 9.927, 16.181], [4.273, 5.964, 22.051], [2.522, 8.452, 23.822], [4.301, 7.314, 18.053], [1.35, 7.935, 11.571], [0.071, 7.532, 13.706], [3.519, 3.2, 16.186], [9.103, 5.292, 12.375], [7.546, 9.069, 12.411], [9.292, 6.94, 16.077], [8.297, 1.016, 16.319], [8.337, 9.371, 19.787], [6.866, 6.704, 16.993], [2.123, 5.85, 15.996], [8.737, 9.432, 14.372], [1.392, 4.662, 19.637], [4.522, 10.477, 15.244], [7.161, 2.323, 12.771], [7.421, 7.203, 14.245], [8.657, 5.127, 17.129]]}, "structure_after_r2SCAN": {"cell_angstrom": [10.5, 10.5, 29.0], "elements": "Si O O O O O Si Si Si O O Si O O O O Si O Si O O Si Si O O O Si O O Si O O Si Si O Si O Si O O Si Si Si O O O O O Si O O O O O O O O O Si O O O Si O Si O Si O O O Si O Hf Hf Hf O O O O O O O O O O O O Hf Hf Hf O O Hf Hf Hf O Hf Hf O Hf Hf O O O O O Hf O O O Hf Hf O Hf O O O Hf O Hf O O O O O O O O Hf O O O O O O Hf Hf Hf O Hf O O O O O Pb O Sc O Pb O Pb Pb O O O O Pb Pb O Sc", "tags": "11100010111010010101100000010100011110001100100101010010101101101001010122221122211221111112112221212121112211112111221221111222221221212221112211111111111111111", "positions_angstrom": [[9.795, 5.798, 11.002], [9.137, 5.107, 9.688], [4.464, 0.318, 10.012], [1.648, 9.165, 5.502], [3.771, 7.743, 5.124], [7.476, 1.032, 5.764], [0.751, 4.419, 16.376], [8.667, 5.42, 8.178], [5.218, 5.29, 11.41], [0.632, 1.635, 12.613], [6.1, 4.237, 10.477], [5.131, 8.196, 5.911], [-0.077, 9.667, 12.453], [7.151, 5.95, 8.058], [3.136, 3.356, 7.067], [5.699, 6.836, 11.126], [9.757, 3.975, 6.155], [5.89, 0.46, 12.728], [4.71, 3.02, 7.039], [4.871, 2.254, 11.411], [2.001, 4.233, 9.271], [0.182, 9.459, 6.118], [2.316, 7.725, 5.82], [6.136, 0.165, 7.787], [9.752, 8.157, 5.78], [8.655, 4.036, 7.344], [6.038, 0.501, 6.227], [3.06, 0.738, 12.388], [9.465, 2.635, 5.35], [2.229, 4.499, 10.85], [4.958, 1.707, 6.101], [1.26, 6.576, 5.401], [10.224, 6.617, 5.965], [4.532, 0.496, 11.718], [10.235, 4.365, 15.121], [5.679, 2.699, 10.078], [5.448, 4.903, 12.944], [5.891, 5.716, 7.069], [1.317, 1.88, 8.368], [0.708, 3.971, 6.872], [5.936, 0.112, 9.352], [2.203, 2.053, 12.9], [0.189, 0.71, 8.527], [9.818, 6.382, 7.537], [0.372, 10.002, 15.059], [0.458, 9.828, 7.693], [9.933, 0.17, 5.402], [6.772, 1.436, 9.932], [9.016, 1.282, 6.118], [8.625, 0.909, 12.022], [6.062, 6.858, 5.895], [0.011, 0.476, 10.139], [9.345, 1.273, 7.739], [4.539, 5.926, 7.96], [3.709, 7.815, 9.757], [2.402, 7.455, 7.43], [9.874, 7.393, 10.875], [9.585, 5.311, 5.227], [10.18, 0.658, 11.755], [2.701, 2.453, 14.371], [4.741, 8.423, 7.481], [4.5, 9.176, 11.866], [10.114, 9.1, 14.001], [5.104, 2.772, 8.583], [5.008, 8.24, 10.669], [5.697, 9.625, 5.404], [1.774, 3.389, 7.938], [0.939, 5.422, 11.236], [5.662, 4.224, 6.469], [2.327, 3.24, 11.797], [3.788, 7.325, 8.237], [6.233, 9.068, 9.87], [3.934, 4.063, 23.171], [7.434, 9.316, 23.189], [5.684, 1.399, 22.074], [7.434, 0.284, 21.797], [3.632, 5.299, 11.001], [7.101, 1.001, 18.052], [5.686, 8.021, 23.558], [3.935, 2.81, 21.586], [7.438, 8.065, 21.604], [3.944, 3.986, 18.414], [-0.114, 5.196, 17.523], [5.682, 5.211, 23.604], [5.681, -0.035, 23.61], [4.286, 1.372, 16.811], [5.645, 1.628, 19.934], [0.523, 6.273, 19.146], [4.052, 8.055, 19.496], [7.589, 8.103, 15.951], [5.434, 6.444, 19.861], [3.934, 0.283, 21.789], [9.066, 5.791, 14.256], [0.342, 2.305, 18.878], [3.934, 9.318, 23.186], [0.434, 0.284, 21.79], [0.434, 4.065, 23.177], [7.536, 2.489, 19.307], [3.936, 8.063, 21.603], [5.768, 5.665, 14.773], [7.432, 4.063, 23.175], [7.604, 4.572, 15.079], [2.184, -0.033, 23.607], [9.009, 9.269, 16.986], [2.379, 6.651, 19.986], [9.064, 2.976, 17.873], [2.186, 6.653, 22.084], [9.18, 2.771, 23.55], [0.565, 0.535, 18.055], [2.216, 2.006, 19.87], [2.932, 3.835, 20.017], [2.855, 7.113, 16.19], [9.187, 8.024, 23.56], [5.094, 0.38, 18.44], [9.218, 1.594, 19.985], [2.521, 9.052, 16.083], [7.435, 5.539, 21.791], [9.183, 1.402, 22.078], [5.86, 9.096, 19.148], [9.186, 6.654, 22.085], [2.186, 5.212, 23.604], [4.885, 4.464, 16.109], [9.278, 6.755, 19.875], [6.98, 4.282, 18.487], [1.07, 7.612, 17.704], [2.185, 2.772, 23.542], [0.429, 2.811, 21.592], [9.185, -0.033, 23.611], [2.184, 1.4, 22.073], [7.434, 2.812, 21.589], [1.333, 3.024, 17.001], [9.184, 5.212, 23.604], [0.436, 5.536, 21.79], [4.293, 7.041, 14.872], [0.434, 8.062, 21.603], [5.383, 5.43, 18.098], [0.434, 9.318, 23.185], [5.685, 6.654, 22.083], [5.683, 2.769, 23.544], [0.662, 9.456, 16.98], [3.444, 9.79, 18.836], [6.268, 9.662, 16.145], [3.935, 5.536, 21.786], [2.184, 8.024, 23.557], [3.985, 6.977, 17.75], [1.335, 7.885, 11.728], [0.008, 7.522, 13.81], [3.363, 3.09, 16.272], [9.042, 5.239, 12.302], [7.438, 9.134, 12.336], [9.05, 6.69, 16.056], [8.132, 0.777, 16.155], [8.113, 9.034, 19.589], [6.567, 6.485, 16.787], [2.105, 5.226, 15.99], [8.526, 9.288, 14.328], [1.11, 4.295, 19.456], [4.244, 10.268, 15.083], [7.119, 2.387, 12.85], [7.243, 7.052, 14.162], [8.394, 4.818, 17.01]]}, "run_times": ["melt and quench of 2 cells with the learned potential PET-MAD, 64 runs (161 atoms): 2,574 to 8,389 s each on 4 vCPUs (AMD EPYC, Intel Xeon).", "r²SCAN relaxation, 128 runs (161 atoms): 114 to 1,259 s each on 16 vCPUs (AMD EPYC, Intel Xeon).", "HSE06 single point, 4 runs (161 atoms): 429 to 962 s each on 16 vCPUs (AMD EPYC, Intel Xeon)."]}